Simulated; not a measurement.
{"property": "core-level binding energies and their shifts (XPS)", "surface": "bare AlN(10-10)", "species": "HCOOH (formic acid), after a reaction on the surface. It is split into CHO2 (bonded to the surface's Al) and H (bonded to the surface's N). Within the adsorbate 1 O–H bond opened.", "structure_from": "r²SCAN+rVV10 in our DFT code relaxed it, after a search with a learned potential. That search was for the whole adsorbate and met this product on the way, so other products may lie lower, and the barrier to it wasn't calculated. In that functional it lies at -4.36 eV from the clean slab and the free adsorbate.", "series": ["Core levels of the products of the adsorption of HCOOH on the bare nonpolar faces of hexagonal semiconductors, changing the compound"], "slab": "The slab was cut from the bulk crystal, with 4 bilayers and a bare, relaxed back. The lowest 2 are held. Here its cell has 48 Al, 48 N, 2 O, C and 2 H in all, on 0.93 nm², which makes 1.08 of the added species per nm².", "definition": "A binding energy is the energy that takes one electron out of that atom's core shell, with the other electrons relaxed and the nuclei held, as in the main line of an X-ray photoelectron spectrum (XPS). It counts from the clean face's vacuum level, with the substrate's own lines held where they are on the clean face, as spectra are aligned in practice. A measured spectrum counts from the sample's Fermi level, and so lies several eV lower, so it's the distances between the lines here, the substrate's included, that compare with one. A shift is this line less the other, so that a positive one is a higher binding energy. Its initial-state part is the change in the depth of the shell's Kohn–Sham level without a hole, and its final-state part is the rest, which is negative where the hole is better screened. Satellites, multiplets and vibrations are left out.", "method": "Plane-wave PAW DFT in VASP 6.6.1, in r²SCAN, HSE06 and PBEsol, all on that one structure, with a cutoff of 450 eV, real-space projectors, Gaussian smearing of 0.05 eV, the Γ point, and the Coulomb kernel cut off across the vacuum. The PAW files are Al_GW, N_GW, O, C and H. Each energy is the difference of two self-consistent total energies, with and without the hole (ΔSCF). The hole is spherical and has no spin, and the rest of the core is frozen. The runs have no spin. The electron leaves the slab. Our own classical correction turns the thin slab, with a hole in every cell, into a thick solid with one hole. It treats the hole as a charge in a layered dielectric (after Komsa and Pasquarello, Phys. Rev. Lett. 110, 095505, 2013), whose permittivity is the slab's own answer to a field in r²SCAN. With a hole the bands' fillings are held, with few or no empty bands, so VASP's warnings of too few bands and of their order are expected. The energy is minimised until a step gains under 3 meV, or for at most 16 steps (twice, if those still gain over 30), in PBEsol from the ground state's orbitals, and then in each other functional from the last one's. That aims at the state which grows out of the ground state, though where the hole pulls an empty level down, electrons can drift into it. Charges are Bader's, from critic2, and count the hole's own. They're only a rough guide to a shift, since a hole makes its atom's basin swell, and the border between two atoms of one element moves easily. So a species' gain of Bader electrons overstates what the hole draws from the slab, most of all where its atom is bonded to the surface. A bond here is a distance within about 0.4 Å of the sum of two covalent radii.", "scale": "The calculation gives only differences, so each functional is made to match one measured line of each element, which no shift depends on: O 1s at 539.9 eV in H2O gas (as given by Ozaki et al., 2016); C 1s at 290.84 eV in CH4 gas (as given by Wang and Chong, 2025); Al 2p3/2 at 72.7 eV from the Fermi level in aluminium (as given by Preobrajenski et al., 2021), with HSE06 made to match r²SCAN on AlCl3 gas instead; N 1s at 405.52 eV in NH3 gas (as given by Jana and Herbert, 2023). ", "known_errors": "Our lab check was on OH, water and small molecules on oxides, half of them on TiO₂. r²SCAN missed 14 measured shifts between two lines of one element in one sample by 0.30 eV on average, or 11% of their mean size (HSE06 by 0.31 eV and PBEsol by 0.29 eV), and by 1.1 at most, and had the right sign in 14 of the 14 of 0.2 eV or more. It missed 4 distances between lines of unlike elements by 0.34 eV on average, or 0.16% (HSE06 by 0.26 eV and PBEsol by 0.53 eV), and by 0.5 at most. That met our own marks. It had no case like this one, with such a species on this sort of substrate, so these values' errors may be larger. The scale of Al is set in a metallic crystal, and carries over to other materials less well. On such scales r²SCAN's binding energies of gases were off from measurements by -0.1 to +0.1 eV for Sn, -1.2 to -0.3 eV for Ti, -1.1 to -0.3 eV for Cr, +0.3 to +0.4 eV for Fe and +0.2 to +0.9 eV for Co (at most 0.3%), and no other element was tested. A distance between such a line and another element's has that error too, and shifts between like compounds should be surer. On the molecules by which we chose the PAW files, r²SCAN's shifts differed on average from those of all-electron PySCF, whose whole core relaxes, by 0.03 eV for O (2%; 8 molecules; 0.05 eV in the final-state part alone), 0.05 eV for C (1%; 10 molecules; 0.03 eV in the final-state part alone), 0.15 eV for Al (6%; 6 molecules; 0.09 eV in the final-state part alone) and 0.04 eV for N (1%; 8 molecules; 0.02 eV in the final-state part alone). In tests on a few insulators and semiconductors, a line moved by 0.03 eV on average and 0.16 at most with the holes twice as far apart, at the same coverage (21 holes, in PBEsol); by 0.03 eV on average and 0.10 at most with a thicker slab (9 holes, in PBEsol); by 0.01 eV on average and 0.08 at most with a finer k-mesh (15 holes, in PBEsol); by 0.03 eV on average and 0.13 at most with a cutoff of 600 eV and exact projectors (9 holes, in r²SCAN). Between our thin slabs of one compound, the distance of the substrate's own lines from each other varies by up to about 0.4 eV (0.7 in SrTiO₃). No shift of a surface species from a free molecule was checked against measurements, and such a one also has the error of the face's vacuum level. The lines are for this coverage, and include the field of the species in the other cells. In three PBEsol tests outside metals, a quarter of the coverage moved a line by 0.14 to 0.37 eV, or 14 to 27% of the species' change to the vacuum level. A line also depends on its structure: bonds 0.02 Å shorter moved one molecule's Hf 4f by 0.22 eV.", "substrate": {"about": "Its own lines are of a hole on one atom near the clean slab's middle, which is only 4 Å under its outermost atoms, moved by their initial-state shifts to the mean of that element's atoms there.", "binding_energy_eV": {"Al 2p3/2": {"r²SCAN": 77.53, "HSE06": 77.4, "PBEsol": 77.48}, "N 1s": {"r²SCAN": 401.11, "HSE06": 401.12, "PBEsol": 401.35}}, "electronic_permittivity_in_the_slab's_middle_in_r²SCAN": 4.3, "change_of_the_vacuum_level_from_the_clean_face's_in_r²SCAN_eV": -0.51}, "lines": [{"line": "O 1s", "atom": "O1", "which_is": "O in CHO2, bonded to C, and to Al of the surface", "atoms_like_it_with_itself": 2, "bond_lengths_ang": {"C": [1.25], "surface Al": [1.87]}, "height_over_the_clean_face's_outermost_heavy_atom_ang": 1.8, "rerun": "So r²SCAN and HSE06 were run again from r²SCAN's own ground state, which stops sooner, with less of that transfer, and those are the values here. Where a transfer is real, the first value may be the better one. PBEsol's correction for the images takes the new dipole too. At first r²SCAN gave 537.91 eV.", "doubt": "Its energy was slow to settle, probably as electrons drifted into a level that the hole pulls down. So every functional's value may include some or all of that transfer, and a measured line may be split, or lie higher. ", "binding_energy_eV": {"r²SCAN": 538.11, "HSE06": 538.09, "PBEsol": 538.1}, "shifts": [{"from": "free HCOOH's O bonded to C", "eV": {"r²SCAN": -0.77, "HSE06": -0.79, "PBEsol": -0.86}, "initial-state_part_in_r²SCAN_eV": 1.14, "final-state_part_in_r²SCAN_eV": -1.91}], "in_r²SCAN": {"bader_charge_without_and_with_the_hole_e": [-1.33, -0.76], "species'_gain_of_bader_electrons_with_the_hole": 0.24, "range_of_the_like_atoms'_initial-state_shifts_from_this_one_eV": [0.0, 0.06], "correction_for_the_hole's_images_already_included_eV": 3.58}}, {"line": "C 1s", "atom": "C2", "which_is": "C in CHO2, bonded to H and 2 O", "atoms_like_it_with_itself": 1, "bond_lengths_ang": {"H": [1.1], "O": [1.25, 1.27]}, "height_over_the_clean_face's_outermost_heavy_atom_ang": 2.3, "binding_energy_eV": {"r²SCAN": null, "HSE06": null, "PBEsol": null}}, {"line": "Al 2p3/2", "atom": "Al3", "which_is": "surface Al bonded to 3 N, and to O of the species", "atoms_like_it_with_itself": 2, "bond_lengths_ang": {"N": [1.8, 1.89, 1.9], "species O": [1.87]}, "height_over_the_clean_face's_outermost_heavy_atom_ang": 0.0, "binding_energy_eV": {"r²SCAN": 77.95, "HSE06": 77.85, "PBEsol": 77.89}, "shifts": [{"from": "the substrate's own line", "eV": {"r²SCAN": 0.42, "HSE06": 0.45, "PBEsol": 0.41}, "initial-state_part_in_r²SCAN_eV": 0.13, "final-state_part_in_r²SCAN_eV": 0.29}], "in_r²SCAN": {"bader_charge_without_and_with_the_hole_e": [2.42, 2.74], "range_of_the_like_atoms'_initial-state_shifts_from_this_one_eV": [0.0, 0.11], "correction_for_the_hole's_images_already_included_eV": 3.28}}, {"line": "N 1s", "atom": "N4", "which_is": "surface N bonded to H and 3 Al", "atoms_like_it_with_itself": 1, "bond_lengths_ang": {"H": [1.02], "Al": [1.85, 1.93, 1.95]}, "height_over_the_clean_face's_outermost_heavy_atom_ang": 0.0, "binding_energy_eV": {"r²SCAN": 402.9, "HSE06": 402.92, "PBEsol": 403.01}, "shifts": [{"from": "the substrate's own line", "eV": {"r²SCAN": 1.79, "HSE06": 1.8, "PBEsol": 1.66}, "initial-state_part_in_r²SCAN_eV": 1.14, "final-state_part_in_r²SCAN_eV": 0.65}], "in_r²SCAN": {"bader_charge_without_and_with_the_hole_e": [-2.04, -1.61], "correction_for_the_hole's_images_already_included_eV": 3.27}}], "agreement_of_the_functionals": {"shifts_whose_sign_they_agree_on": 3, "shifts_whose_sign_they_disagree_on": 0, "their_mean_span": "0.09 eV, or 9% of the shifts' mean size"}, "clean_face's_top_atoms'_binding_energies_in_r²SCAN_eV": ["N bonded to 3 Al, 0.0 Å deep: 400.17", "Al bonded to 3 N, 0.2 Å deep: 78.31", "Al bonded to 4 N, 0.8 Å deep: 77.14", "N bonded to 4 Al, 0.8 Å deep: 401.69"], "structure": {"about": "In Å, with z along the outward normal. The atoms with lines are numbered, and the rest of the species and the slab's nearest atoms follow.", "cell_ang": [[10.556, 0.0, 0.0], [-4.685, 8.773, 0.0], [0.0, 0.0, 23.0]], "atoms": ["O1 0.00 0.00 0.00", "C2 -0.89 -0.72 0.51", "Al3 0.09 0.66 -1.75", "N4 4.82 5.11 -1.74", "O -1.94 -1.15 -0.04", "H -0.74 -1.01 1.56", "H 4.66 5.39 -0.77", "N -0.71 2.27 -1.79", "Al 5.67 3.49 -2.00", "Al -2.56 -0.73 -1.76", "N -0.91 -0.67 -2.64", "N 1.80 0.76 -2.56", "Al 3.08 4.96 -2.56", "Al 5.91 6.48 -2.59", "Al -2.32 2.02 -2.57", "Al 0.40 3.48 -2.53", "N 7.33 3.71 -2.65", "N 4.56 2.23 -2.62", "N -3.46 0.84 -1.79", "Al -1.19 -0.13 -4.42", "N 3.42 4.47 -4.39", "N 6.13 5.90 -4.40", "N 2.28 6.66 -2.55", "N 7.52 6.59 -1.76", "Al 1.53 1.31 -4.40", "N 2.05 3.70 -1.75", "Al 2.84 2.14 -1.97", "Al 8.60 7.88 -2.50", "N -2.08 1.54 -4.43", "Al 8.37 5.06 -1.99"]}, "run_times": ["the ground state of a slab in VASP, in PBEsol and then r²SCAN and then HSE06, with its answer to a field (101 atoms): 764 s on 16 vCPUs (AMD EPYC).", "a core hole of a slab in VASP, in PBEsol and then r²SCAN and then HSE06, 4 runs (101 atoms): 211 to 575 s each on 16 vCPUs (AMD EPYC, Intel Xeon).", "a core hole of a slab in VASP, in r²SCAN and then HSE06 (101 atoms): 461 s on 16 vCPUs (Intel Xeon)."]}